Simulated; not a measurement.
{"formula": "Cd8Te7Se", "space_group": "F-43m", "property": "point defect", "of": {"defect": "Se on Te's site", "site": ["Te", "4a", 0, 0, 0]}, "method": {"name": "HSE06 supercell at one k-point, with the atoms relaxed from where r²SCAN+rVV10 left them after a search in PBEsol, and corrected for its size, with r²SCAN+rVV10's changes of energy in a larger supercell of 128 atoms", "program": "VASP 6.6.1, with our DFT code for the band gap and the permittivities, and pydefect 0.10.1 for the correction", "known_error": "This sort of defect wasn't checked systematically, but donors' levels deeper than 0.1 eV were 0.3 eV from measured ones on average, and anion vacancies' 0.5 eV; those tests had no larger supercell and no relaxation in the hybrid."}, "notes": ["An electron that might trap itself beside it wasn't sought. Only the nearest neighbours are listed, so longer bonds may be left out. An element's sites are numbered in the order in which the structure lists them.", "The remaining notes are on the crystal's structure and ground state.", "Without spin–orbit coupling, a narrow gap in r²SCAN+rVV10 of a compound of Sb, Te, Hg or Tl can be too wide as well as too narrow.", "With spin–orbit coupling a gap in r²SCAN+rVV10 is usually too narrow, so it needn't be nearer the real one than the gap without."], "caution": "The crystal's structure or ground state is in some doubt; see the notes after the results.", "structure": {"cell": {"a": 12.931}, "sites": [["Cd", "16e", 0.1254, 0.1254, 0.1254], ["Cd", "16e", 0.6201, 0.6201, 0.6201], ["Te", "4a", 0, 0, 0], ["Te", "24g", 0.5011, 0.25, 0.25], ["Se", "4b", 0.5, 0.5, 0.5]], "relaxed_in": "r²SCAN+rVV10", "starting_structure": "an ordered model of a disordered alloy, made by putting other elements into a structure from the Materials Project or the Crystallography Open Database and relaxing it with the learned potential PET-OMat"}, "values": {"host_band_gap_eV": 1.4, "stable_charges": [0], "transition_levels": []}, "ground_state": {"method": "r²SCAN+rVV10", "program": "our DFT code", "energy_above_hull_meV_per_atom": 7, "magnetic_order": "none"}, "notes_on_the_results": {"notes": ["Charges from +2 to −2 were calculated, in a supercell of 64 atoms whose images lie 12.9 Å apart. There, at one mean-value k-point, away from Γ, VASP relaxed 34 defect structures with PBEsol, and then, with r²SCAN+rVV10, the best at each charge that the defect held. A relaxation stops, often at its first step in the second functional, once it is predicted to gain under 4 meV more in the first or 8 meV in the second, and that gain is counted. One that runs out of steps may have up to 50 meV left. The size correction (after Kumagai and Oba) uses a static permittivity of 10.5. Each of two sites of Te had its own search through the charges. The numbers here are for the site Te1, on which the defect costs least in r²SCAN+rVV10, to within 0.1 eV, in mid-gap.", "VASP then relaxed the perfect cell and two of the defect's structures in HSE06, on the same lattice but without dispersion forces. The perfect cell's atoms moved by up to 0.01 Å, which gained 0.00 eV, and the defect's structures were given the same moves beforehand. The valence-band top is the perfect cell's highest level, moved by r²SCAN's step from its k-point to the true top. The gap of 1.40 eV is HSE06's by our DFT code on r²SCAN's structure, plus the 0.01 eV by which relaxing widened it at the cell's k-point. These values leave out spin–orbit coupling, which narrows the ground state's gap by 0.25 eV.", "With r²SCAN+rVV10, VASP also relaxed the states that are stable or nearly so in a larger supercell, of 128 atoms whose images lie 18.3 Å apart, and corrected them likewise. That changed their energies by 0.00 eV at 0. HSE06 wasn't run in that cell, and its energies at those charges are given the same changes.", "The defect is neutral at every Fermi level, with no level found in the gap. No positive state was found to be stable in the gap. No negative state was found to be stable in the gap.", "Counting from the valence-band top, the study from r²SCAN+rVV10's energies, in HSE06's gap of 1.39 eV on r²SCAN's structure, has no level in the gap.", "At a charge of 0, it has 4 Cd at 2.68 Å, where Te had 4 Cd at 2.81 Å.", "The defect's own relaxation in HSE06 gained 0.01 eV at +2 and 0.00 eV at 0.", "The levels on the other site are only for information, and are from r²SCAN+rVV10's energies in the first supercell, counted from HSE06's valence-band top. On Te2 it costs 0.04 eV more in mid-gap, and has no level in the gap.", "The remaining notes are on the crystal's structure and ground state.", "The ground state's band edges weren't searched for again with spin–orbit coupling, so its gap with that may be too wide."]}, "run_times": {"this_property": ["Our DFT code, r²SCAN single point, 2 runs (16 atoms): 13 s (16 k-points) and 24 s (4×4×4 k-mesh) on 4 vCPUs (AMD EPYC).", "Our DFT code, r²SCAN single point with band energies, 3 runs (16 atoms): from 15 s (16 k-points, bands at 2 k-points) to 37 s (16 k-points, bands at 22 k-points) on 4 vCPUs (AMD EPYC), summing to 67 s.", "Our DFT code, HSE06 single point with band energies (16 atoms, 3×3×3 k-mesh, bands at 1 k-point): 1.8 min on 16 vCPUs (AMD EPYC).", "Our DFT code, r²SCAN DFPT Γ-point phonons, permittivity and Born charges with their ground state (16 atoms, 4×4×4 k-mesh, 6×6×6 k-mesh for the density and further k-points of its own for the field's response): 3.1 min on 16 vCPUs (AMD EPYC).", "pydefect, finite-size charge corrections, 33 runs: 2 to 4 s each on 4 vCPUs, summing to 80 s.", "Its runs, timed or not, include those on the perfect crystal, and the semilocal search for the defect's structures."]}}